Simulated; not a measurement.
{"formula": "La2Pd2SnP", "space_group": "P-6m2", "property": "electric field gradients and quadrupole couplings", "method": {"name": "r²SCAN", "program": "dft", "known_error": "In our tests on 74 crystals, 83 quadrupole couplings of various elements lay typically 10% from the measured ones, and within 25% four times in five, though small ones can be far off."}, "notes": ["The gradients are for atoms at rest. Vzz is the tensor's principal value of largest size. A coupling is the size of eQVzz/h, for the isotope's tabulated quadrupole moment Q (Stone, IAEA, INDC(NDS)-0833, 2021). A site's number counts its element's sites in the structure's order.", "Spin–orbit coupling is left out, which can move the gradients at and beside Sn. In our tests it moved some heavy elements' by next to nothing, and Bi's in Bi₂Se₃ by over half."], "caution": "Some of these results are doubtful; see the notes after them.", "structure": {"cell": {"a": 4.439, "c": 8.354}, "sites": [["La", "2g", 0, 0, 0.2303], ["Pd", "1c", "1/3", "2/3", 0], ["Pd", "1f", "2/3", "1/3", 0.5], ["Sn", "1d", "1/3", "2/3", 0.5], ["P", "1e", "2/3", "1/3", 0]], "relaxed_in": "r²SCAN", "starting_structure": "a calculated one from the Open Quantum Materials Database"}, "values": {"sites": {"La": {"Vzz_1e21_V_per_m2": -0.97, "asymmetry": 0.0, "Vzz_axis": "along c", "isotope": "139La", "quadrupole_coupling_size_MHz": 4.82, "highest_NQR_line_MHz": 1.03}, "Pd1": {"Vzz_1e21_V_per_m2": null}, "Pd2": {"Vzz_1e21_V_per_m2": null}, "Sn": {"Vzz_1e21_V_per_m2": null}, "P": {"Vzz_1e21_V_per_m2": -5.27, "asymmetry": 0.0}}}, "ground_state": {"method": "r²SCAN", "program": "dft", "energy_above_hull_meV_per_atom": 67, "magnetic_order": "none"}, "notes_on_the_results": {"notes": ["In 10²¹ V/m², Vzz comes out as +14.5 (asymmetry 0.00) at Pd1 and +8.97 (asymmetry 0.00) at Pd2. That isn't given as a value, since it's what is left of large parts that cancel, on which our codes have disagreed.", "In 10²¹ V/m², Vzz comes out as −1.57 (asymmetry 0.00) at Sn. That isn't given as a value, since it changes much with the k-points.", "At La, a coarser mesh of k-points changes the gradient by 10%.", "At P, a coarser mesh of k-points may change the gradient by up to a quarter, or by 0.04 × 10²¹ V/m² where it is small."]}, "run_times": {"this_property": ["r²SCAN single point with electric field gradients (6 atoms, 3,610 k-points): 18 s on 16 vCPUs (AMD EPYC).", "r²SCAN single point with electric field gradients (6 atoms, 1,568 k-points): 52 s on 4 vCPUs (Intel Xeon).", "Together these used 8.3 vCPU-minutes."]}}